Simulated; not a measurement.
{"formula": "NiRhPd6", "space_group": "P4/mmm", "property": "relaxed structure and formation energy", "method": {"name": "r²SCAN", "program": "dft", "known_error": "On magnetic metals in our tests, it missed measured formation enthalpies by 0.08 eV per atom and volumes by 2% on average. Its competing phases and elements may have used any of our builds. Put on one zero, their energies agreed within 0.13 meV per atom in nine of ten, but about one magnetic run in fifty ended in another state."}, "notes": ["A learned potential took the relaxation's first steps, and DFT finished it. No distortion of lower symmetry was looked for, except any that an order of spins or orbitals brings, so the crystal may be unstable against one.", "The hull is built from a list of measured and predicted phases of these elements, in the same method. Most of those were relaxed by a learned potential and then loosely by DFT, which in a few left the potential's cell as it was.", "In our tests the cohesive energies of 22 transition metals missed by 0.4 eV per atom on average, and a compound carries its elements' errors in proportion.", "The states at the Fermi level are averaged over about 0.1 eV.", "A label such as Pd1 counts that element's sites, in the structure's order.", "The formation energy is relative to ferromagnetic fcc Ni, fcc Rh and fcc Pd (ferromagnetic in r²SCAN, unlike the real metal; the moments lower that metal by about 10 meV per Pd atom).", "Our list of phases has no other structure of this formula, so none was compared.", "The calculation leaves out spin–orbit coupling, which is strong on Rh, and can change or remove the moments, and with them the order and any gap.", "r²SCAN can give a metal moments that are too large, or that the real one lacks, and can choose the wrong order."], "values": {"formation_energy_eV_per_atom": 0.04, "energy_above_hull_meV_per_atom": 52, "cohesive_energy_eV_per_atom": 4.3, "band_gap_eV": 0.0, "states_at_fermi_level_per_eV_per_atom": 0.97, "unenhanced_sommerfeld_coefficient_mJ_per_K2_per_mol_of_atoms": 2.29, "density_g_per_cm3": 11.5, "volume_Å3_per_atom": 14.44, "magnetic_order": "ferromagnetic", "kind_of_order_is_decided_in_this_method": true, "net_moment_μB_per_formula_unit": 4.55, "dimensions_of_bonding": 3, "is_polar": false, "nearest_neighbours_Å": {"Ni–Pd": 2.71, "Pd–Pd": 2.71, "Rh–Pd": 2.73}, "neighbours": {"Ni": "12 Pd (8 at 2.71 and 4 at 2.73 Å) [cuboctahedron]", "Rh": "12 Pd (4 at 2.73 and 8 at 2.76 Å) [cuboctahedron]", "Pd1": "8 Pd at 2.71 Å and 4 Ni at 2.73 Å [cuboctahedron]", "Pd2": "4 Rh at 2.73 Å and 8 Pd at 2.76 Å [cuboctahedron]", "Pd3": "2 Ni at 2.71 Å, 8 Pd (2 at 2.71, 4 at 2.73 and 2 at 2.76 Å) and 2 Rh at 2.76 Å [cuboctahedron]"}, "shortest_distances_of_other_pairs_Å": {"Ni–Ni": 3.87, "Rh–Rh": 3.87, "Ni–Rh": 3.87}, "lowest_mixture_of_other_formulas": [{"formula": "NiPd3", "space_group": "P4/mmm", "share_of_atoms": 0.5, "formation_energy_eV_per_atom": -0.023, "structure_is_by_analogy": true}, {"formula": "Pd", "share_of_atoms": 0.375}, {"formula": "Rh", "share_of_atoms": 0.125}], "energy_above_that_mixture_meV_per_atom": 52}, "structure": {"cell": {"a": 3.865, "c": 7.734}, "sites": [["Ni", "1a", 0, 0, 0], ["Rh", "1b", 0, 0, 0.5], ["Pd", "1c", 0.5, 0.5, 0], ["Pd", "1d", 0.5, 0.5, 0.5], ["Pd", "4i", 0, 0.5, 0.2461]], "relaxed_in": "r²SCAN", "before_relaxation": {"source": "a calculated one from the Alexandria database", "space_group": "P4/mmm", "cell": {"a": 3.897, "c": 7.823}, "sites": [["Ni", "1a", 0, 0, 0], ["Rh", "1b", 0, 0, 0.5], ["Pd", "1c", 0.5, 0.5, 0], ["Pd", "1d", 0.5, 0.5, 0.5], ["Pd", "4i", 0, 0.5, 0.2454]]}}, "notes_on_the_results": {"notes": ["The search for the ground state has two passes, and its times and messages cover both. That descent is used where it ends clearly lower. The competing phases had no such descent, so a magnetic one may have a lower state too, which would raise the crystal against it.", "The filling of the orbitals can lower the symmetry, and so split sites and k-points that would be equivalent. The space group, polarity and names of k-points here are those of the structure with any slight distortion averaged out. To within 0.01 Å, the relaxed atoms themselves have the space group Cmmm."]}, "run_times": {"relaxation_and_ground_state": ["The learned potential PET-OMat, first guess at the structure, which DFT may not use (8 atoms): 14 s on 4 vCPUs (AMD EPYC).", "r²SCAN single point, 2 runs (8 atoms): 10 s (384 k-points, light settings) and 12 s (72 k-points, spin-polarised) on 4 vCPUs (AMD EPYC).", "r²SCAN single point, 3 runs (16 atoms, spin-polarised, light settings): from 18 s (192 k-points) to 60 s (250 k-points) on 16 vCPUs (AMD EPYC), summing to 1.7 min.", "r²SCAN relaxation, 3 runs (spin-polarised): from 50 s (8 atoms, 384 k-points, 4 steps) to 5.0 min (16 atoms, 392 k-points, 5 steps) on 16 vCPUs (AMD EPYC), summing to 7.3 min.", "r²SCAN single point, 13 runs (spin-polarised): from 32 s (8 atoms, 384 k-points, light settings) to 2.1 min (16 atoms, 200 k-points, light settings) on 4 vCPUs, summing to 16 min.", "r²SCAN single point, 4 runs (16 atoms, spin-polarised): from 32 s (192 k-points, light settings) to 76 s (392 k-points) on 16 vCPUs (AMD EPYC), summing to 3.1 min.", "r²SCAN relaxation, 3 runs (8 atoms, spin-polarised): from 2.5 min (784 k-points, 5 steps) to 2.6 min (392 k-points, 5 steps) on 4 vCPUs (Intel Xeon), summing to 7.7 min.", "r²SCAN relaxation (16 atoms, 392 k-points, spin-polarised, 4 steps): 80 s on 16 vCPUs (Intel Xeon).", "r²SCAN single point, 15 runs: from 22 s (8 atoms, 392 k-points, light settings) to 4.7 min (16 atoms, 250 k-points, spin-polarised, light settings) on 4 vCPUs (Intel Xeon), summing to 31 min.", "r²SCAN search for the lowest filling of the orbitals, 2 runs (16 atoms, 200 k-points, spin-polarised, light settings): 2.4 to 3.7 min each on 4 vCPUs (Intel Xeon).", "r²SCAN single point with band energies (8 atoms, 784 k-points, bands at 298 k-points, spin-polarised): 3.3 min on 4 vCPUs (Intel Xeon).", "Together these used 7.9 vCPU-hours."]}}